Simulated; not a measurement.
{"material": "amorphous SiO₂/largely crystalline HfO₂ with an oxide layer of 50% Ca and 50% Zr", "family": "dipole layers between amorphous silica and largely crystalline hafnia", "design": {"dopant": "Zr", "codopant": "Ca", "share": 50}, "added_cations_1e14_per_cm2": {"Ca": 3.63, "Zr": 3.63}, "method": "Learned potentials made this structure. NEP89 quenched the two films, and PET-MAD relaxed them, and then, with every mass set to 25 u, melted the middle of the stack at 5000 K, held it at 3200 K for 4.5 ps, cooled it to 1400 K in 9 ps and then to 100 K, and relaxed it. r²SCAN at 500 eV (PAW, Γ point, dipole correction) then relaxed it for up to 12 steps, towards 0.12 eV/Å. Atoms tagged 0 stayed where the potentials put them, and those tagged 2 moved as one body. The undoped stacks' and crystalline oxides' values were calculated beforehand in the DFT code, with the same PAW files. A threshold shift is the vacuum step of a blank, which is the same stack with a layer of HfO₂, less this stack's.", "check_against_measurements": "This method missed its check: for six elements, differences between mean shifts were 0.32 V off, where 0.25 was allowed and predicting no change gives 0.44. That supports a large change's direction, and not its size. The other quantities are unchecked. No measured shift was compared for Ca. No measured shift was compared for Zr.", "limits": "There is no silicon channel, gate metal or fixed charge, and the layer was put at the interface by hand. The potentials have no explicit long-range electrostatics. PET-MAD's energies favour large dipoles more than r²SCAN's do, so it probably exaggerates differences between layers. The slab's free faces can set its gap. The melt's height is fixed by an assumed volume for each oxide, which the added thickness mostly repeats.", "note": "This is one small glass. Its step scatters from glass to glass by 0.6 to 1.2 V, depending on the layer, so only the mean of many is a prediction. A state's shares are as the DFT code divides it among the atoms, and another division would give other shares.", "zero_of_the_shifts": "The blank only adds HfO₂ to HfO₂, which should shift nothing, yet its vacuum step lies 0.26 ± 0.05 V from that of the stack with no layer, for an unknown cause. So the zero of these shifts is unsure by about that much, and those from the blank were mostly more negative than the measured ones.", "threshold_shift_of_all_cells_V": {"mean": -0.482, "standard_error": 0.075, "cells": 127, "mean_from_the_stack_with_no_layer": -0.213}, "r2SCAN": {"vacuum_step_hafnia_less_silica_eV": -0.546, "slab_gap_eV": 4.223, "highest_filled_state_shares": {"O": 0.93, "Si": 0.0, "Hf": 0.05, "Zr": 0.01, "Ca": 0.02}, "lowest_empty_state_shares": {"O": 0.45, "Si": 0.03, "Hf": 0.46, "Zr": 0.02, "Ca": 0.03}, "threshold_shift_V": -0.837, "largest_force_left_eV_per_angstrom": 0.08, "dopants": {"Ca": {"effective_coordination_number": 4.25, "oxygen_bond_angstrom": 2.335, "share_of_its_oxygens_on_Si": 0.65, "share_of_its_oxygens_on_Hf": 0.24}, "Zr": {"effective_coordination_number": 5.25, "oxygen_bond_angstrom": 2.07, "share_of_its_oxygens_on_Si": 0.26, "share_of_its_oxygens_on_Hf": 0.63}}, "Si_O_Si_bridges": 44, "oxygens_on_one_Si": 8, "O_O_bonds": 0}, "structure_from_the_learned_potentials": {"cell_angstrom": [10.5, 10.5, 29.0], "elements": "O O O O O O O O Si O Si O O O Si O Si O O Si O Si O O Si Si Si O O O Si O O O Si O Si O O O Si O O O O O O O O Si Si Si Si O Si O O O O Si O O Si O Si O Si O O O Si Si Hf O O Hf Hf O O O O Hf O O O O O Hf O Hf O O O O Hf O O Hf O Hf O Hf O O O O O O Hf O O O O Hf Hf Hf O Hf O O Hf O O O Hf O Hf O O O Hf Hf O O Hf O Hf O O O Hf O Hf O O O Zr O Zr O Ca O O Ca O O Ca O O O Zr Ca O Zr", "tags": "00101010110110110010100000011110010101010110100010100010111100111010101121212222121221211112112121121212221122221211212211212212212211211112121111111111111111111111", "positions_angstrom": [[5.346, 7.885, 5.564], [6.791, 5.822, 5.965], [6.614, 8.656, 9.596], [0.037, 2.566, 6.78], [6.73, 7.588, 20.029], [3.437, 4.273, 8.199], [7.696, 6.941, 11.942], [1.665, 0.792, 5.812], [3.257, 1.269, 13.3], [5.816, 2.682, 11.873], [1.586, 2.216, 6.574], [7.265, 5.051, 9.962], [2.669, 7.954, 12.04], [2.336, 8.826, 7.31], [7.144, 10.23, 9.397], [1.871, 3.09, 10.194], [7.77, 0.373, 6.412], [4.191, 5.452, 5.94], [8.274, 2.246, 11.379], [1.474, 7.513, 7.787], [7.408, 2.389, 14.044], [8.383, 5.905, 6.234], [7.542, 0.557, 8.008], [5.347, 9.317, 7.76], [9.937, 8.491, 6.024], [5.214, 8.133, 8.875], [2.143, 9.734, 5.949], [1.926, 5.705, 10.953], [8.412, 6.439, 14.446], [4.064, 7.792, 9.96], [9.12, 0.876, 11.248], [5.153, 6.782, 7.96], [8.458, 3.424, 8.099], [3.802, 2.562, 13.997], [2.932, 2.97, 9.014], [4.15, 0.745, 11.986], [5.375, 6.476, 6.362], [9.565, 8.397, 13.181], [8.534, 5.994, 7.859], [1.801, 1.545, 12.56], [9.028, 3.075, 6.601], [6.057, 0.608, 10.196], [9.908, 4.982, 9.876], [8.937, 9.77, 6.113], [10.196, 6.156, 12.285], [9.098, 7.178, 5.487], [3.725, 9.862, 5.508], [1.899, 6.135, 7.007], [8.517, 10.269, 10.259], [8.52, 4.809, 8.969], [8.954, 6.879, 13.014], [2.922, 4.879, 6.768], [5.168, 9.394, 6.132], [10.449, 7.977, 7.478], [8.669, 9.661, 13.772], [0.84, 8.941, 5.245], [5.344, 5.878, 11.725], [0.077, 1.306, 10.737], [9.156, 0.311, 12.752], [1.066, 2.398, 11.416], [6.382, 10.398, 5.699], [2.355, 1.893, 7.96], [2.61, 7.224, 10.629], [4.241, 2.374, 9.773], [7.324, 2.859, 12.519], [8.192, 1.866, 5.904], [5.035, 1.59, 10.932], [2.261, 3.598, 5.976], [1.595, 7.542, 9.387], [8.988, 4.465, 5.749], [0.382, 5.157, 11.203], [6.876, 5.595, 11.443], [3.901, 2.474, 23.33], [0.977, 4.611, 15.995], [2.612, 4.227, 23.7], [5.559, 7.583, 18.372], [1.235, 4.225, 22.23], [0.113, 9.476, 21.934], [7.893, 5.969, 21.74], [7.888, 9.47, 21.739], [3.996, 0.686, 19.874], [3.898, 9.474, 23.331], [7.135, 9.237, 14.039], [5.366, 5.974, 21.932], [5.052, 7.724, 23.751], [1.578, 4.309, 20.165], [2.639, 9.474, 21.748], [5.402, 4.174, 18.376], [9.258, 7.727, 19.954], [10.272, 4.224, 17.365], [6.581, 9.468, 18.33], [7.857, 7.722, 23.692], [4.054, 9.74, 17.699], [5.421, 6.154, 14.586], [1.235, 7.726, 22.232], [1.46, 7.76, 20.142], [2.607, 0.724, 23.702], [2.832, 9.53, 19.63], [6.73, 4.234, 20.071], [3.903, 5.974, 23.328], [1.162, 0.661, 16.336], [6.486, 4.225, 22.225], [1.468, 0.743, 19.961], [10.298, 7.726, 23.755], [5.054, 4.224, 23.753], [2.609, 7.727, 23.703], [1.148, 2.67, 18.235], [9.483, 6.152, 17.937], [9.146, 9.474, 23.323], [2.643, 5.978, 21.747], [0.116, 2.476, 21.934], [5.362, 9.476, 21.935], [3.983, 7.81, 19.648], [9.148, 2.475, 23.324], [5.401, 0.802, 18.428], [0.262, 0.87, 18.105], [5.049, 0.725, 23.755], [2.684, 2.593, 19.597], [7.856, 0.726, 23.688], [10.296, 0.725, 23.752], [0.168, 7.719, 18.506], [9.177, 9.262, 17.823], [7.859, 4.227, 23.701], [4.006, 4.266, 19.814], [6.479, 0.726, 22.223], [7.89, 2.483, 21.74], [8.127, 9.473, 19.666], [0.118, 5.977, 21.939], [10.3, 4.223, 23.754], [1.42, 9.384, 18.117], [1.233, 0.725, 22.23], [9.148, 5.973, 23.326], [9.197, 2.158, 17.466], [9.25, 4.112, 19.466], [6.482, 7.726, 22.222], [1.56, 6.272, 18.088], [2.802, 5.962, 19.627], [2.037, 8.158, 15.469], [4.174, 2.464, 18.059], [2.641, 2.472, 21.748], [8.202, 5.872, 19.597], [5.363, 2.476, 21.934], [8.17, 2.44, 19.623], [8.538, 4.307, 16.195], [6.532, 0.689, 16.429], [6.728, 2.515, 18.192], [2.584, 9.874, 16.209], [7.424, 4.481, 12.538], [7.468, 2.604, 16.106], [6.786, 5.845, 18.069], [4.882, 4.32, 13.437], [0.364, 3.729, 12.005], [3.043, 10.442, 14.235], [5.429, 7.812, 13.018], [4.26, 5.943, 17.875], [6.725, 0.755, 20.082], [2.597, 6.02, 16.13], [9.196, 10.039, 15.242], [9.263, 0.691, 19.666], [5.972, 4.007, 16.197], [7.0, 5.853, 15.784], [1.377, 8.954, 13.418], [6.5, 7.778, 16.459], [7.567, 9.499, 16.339]]}, "structure_after_r2SCAN": {"cell_angstrom": [10.5, 10.5, 29.0], "elements": "O O O O O O O O Si O Si O O O Si O Si O O Si O Si O O Si Si Si O O O Si O O O Si O Si O O O Si O O O O O O O O Si Si Si Si O Si O O O O Si O O Si O Si O Si O O O Si Si Hf O O Hf Hf O O O O Hf O O O O O Hf O Hf O O O O Hf O O Hf O Hf O Hf O O O O O O Hf O O O O Hf Hf Hf O Hf O O Hf O O O Hf O Hf O O O Hf Hf O O Hf O Hf O O O Hf O Hf O O O Zr O Zr O Ca O O Ca O O Ca O O O Zr Ca O Zr", "tags": "00101010110110110010100000011110010101010110100010100010111100111010101121212222121221211112112121121212221122221211212211212212212211211112121111111111111111111111", "positions_angstrom": [[5.346, 7.885, 5.564], [6.791, 5.822, 5.965], [6.613, 8.649, 9.591], [0.037, 2.566, 6.78], [6.277, 7.97, 19.682], [3.437, 4.273, 8.199], [7.598, 6.987, 11.712], [1.665, 0.792, 5.812], [3.094, 1.366, 13.105], [5.7, 2.722, 11.805], [1.586, 2.216, 6.574], [7.216, 5.002, 9.894], [2.637, 8.08, 12.004], [2.336, 8.826, 7.31], [7.122, 10.229, 9.387], [1.903, 3.195, 10.196], [7.77, 0.373, 6.412], [4.191, 5.452, 5.94], [8.146, 2.357, 11.255], [1.474, 7.513, 7.787], [7.347, 2.432, 13.903], [8.383, 5.905, 6.234], [7.542, 0.557, 8.008], [5.347, 9.317, 7.76], [9.937, 8.491, 6.024], [5.214, 8.133, 8.875], [2.143, 9.734, 5.949], [1.867, 5.788, 11.029], [8.198, 6.793, 14.278], [4.046, 7.861, 9.958], [9.065, 1.04, 11.118], [5.153, 6.782, 7.96], [8.458, 3.424, 8.099], [3.477, 2.778, 13.645], [2.932, 2.97, 9.014], [4.069, 0.745, 11.902], [5.375, 6.476, 6.362], [9.388, 8.58, 12.84], [8.534, 5.994, 7.859], [1.634, 1.4, 12.302], [9.028, 3.075, 6.601], [6.014, 0.571, 10.189], [9.892, 5.006, 9.881], [8.937, 9.77, 6.113], [10.071, 6.214, 12.274], [9.098, 7.178, 5.487], [3.725, 9.862, 5.508], [1.899, 6.135, 7.007], [8.481, 10.318, 10.256], [8.52, 4.809, 8.969], [8.801, 7.047, 12.831], [2.922, 4.879, 6.768], [5.168, 9.394, 6.132], [10.449, 7.977, 7.478], [8.526, 9.841, 13.497], [0.84, 8.941, 5.245], [5.207, 5.933, 11.492], [-0.065, 1.55, 10.462], [9.275, 0.51, 12.626], [0.973, 2.473, 11.295], [6.382, 10.398, 5.699], [2.355, 1.893, 7.96], [2.585, 7.266, 10.637], [4.241, 2.33, 9.687], [7.2, 2.951, 12.414], [8.192, 1.866, 5.904], [4.992, 1.583, 10.884], [2.261, 3.598, 5.976], [1.59, 7.545, 9.38], [8.988, 4.465, 5.749], [0.32, 5.224, 11.237], [6.749, 5.641, 11.313], [3.466, 2.859, 22.994], [0.548, 4.925, 15.623], [2.177, 4.612, 23.364], [5.089, 7.999, 18.03], [0.801, 4.611, 21.894], [-0.322, 9.861, 21.597], [7.458, 6.354, 21.403], [7.453, 9.856, 21.402], [3.581, 1.041, 19.516], [3.463, 9.859, 22.994], [6.941, 9.57, 13.595], [4.932, 6.36, 21.596], [4.617, 8.109, 23.415], [1.146, 4.681, 19.83], [2.204, 9.859, 21.411], [4.96, 4.555, 18.029], [8.822, 8.105, 19.642], [9.925, 4.67, 17.082], [6.185, 9.841, 17.996], [7.422, 8.108, 23.355], [3.677, 9.993, 17.409], [5.224, 6.491, 14.235], [0.8, 8.112, 21.895], [1.024, 8.107, 19.793], [2.172, 1.109, 23.365], [2.419, 9.881, 19.326], [6.282, 4.626, 19.729], [3.468, 6.359, 22.992], [0.815, 1.042, 16.053], [6.052, 4.611, 21.889], [1.055, 1.121, 19.625], [9.863, 8.112, 23.419], [4.619, 4.61, 23.416], [2.174, 8.112, 23.367], [0.742, 3.057, 17.916], [8.959, 6.585, 17.572], [8.711, 9.859, 22.986], [2.208, 6.363, 21.41], [-0.319, 2.861, 21.598], [4.927, 9.861, 21.599], [3.545, 8.155, 19.348], [8.713, 2.86, 22.987], [5.003, 1.164, 18.093], [-0.138, 1.248, 17.798], [4.614, 1.11, 23.418], [2.272, 2.966, 19.262], [7.421, 1.112, 23.351], [9.861, 1.11, 23.415], [-0.303, 8.091, 18.183], [8.781, 9.669, 17.543], [7.424, 4.612, 23.364], [3.574, 4.65, 19.462], [6.044, 1.111, 21.886], [7.455, 2.868, 21.403], [7.707, 9.871, 19.344], [-0.316, 6.362, 21.602], [9.866, 4.609, 23.417], [0.997, 9.736, 17.828], [0.798, 1.111, 21.893], [8.713, 6.358, 22.989], [8.797, 2.515, 17.204], [8.806, 4.525, 19.151], [6.047, 8.111, 21.885], [1.013, 6.525, 17.761], [2.341, 6.324, 19.28], [1.511, 8.485, 15.179], [3.759, 2.827, 17.723], [2.206, 2.857, 21.412], [7.729, 6.268, 19.263], [4.929, 2.861, 21.598], [7.763, 2.832, 19.307], [8.174, 4.667, 15.948], [6.171, 1.034, 16.114], [6.304, 2.895, 17.879], [2.137, 10.14, 15.98], [7.24, 4.575, 12.483], [7.151, 2.942, 15.877], [6.306, 6.225, 17.73], [4.695, 4.512, 13.327], [0.348, 3.779, 12.007], [2.898, 10.616, 14.117], [5.209, 8.056, 12.631], [3.777, 6.329, 17.522], [6.301, 1.14, 19.741], [2.105, 6.373, 15.768], [8.96, 10.092, 15.017], [8.849, 1.083, 19.38], [5.622, 4.339, 15.8], [6.699, 6.213, 15.525], [1.164, 9.316, 13.066], [6.111, 8.164, 16.12], [7.2, 9.838, 16.0]]}, "run_times": ["melt and quench of 2 cells with the learned potential PET-MAD, 64 runs (164 atoms): 1,963 to 5,732 s each on 4 vCPUs (AMD EPYC, Intel Xeon).", "r²SCAN relaxation, 127 runs (164 atoms): 104 to 916 s each on 16 vCPUs (AMD EPYC, Intel Xeon).", "HSE06 single point, 4 runs (164 atoms): 477 to 692 s each on 16 vCPUs (AMD EPYC, Intel Xeon)."]}